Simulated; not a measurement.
{"material": "amorphous Al₀.₇Ca₀.₃O₁.₃₅ on SiGe₃", "family": "amorphous insulators on silicon, germanium and other cubic channels", "design": {"channel": "SiGe3", "host": "Al", "guest": "Ca", "share": 0.3, "nitrogen": 0}, "what": "one cell of amorphous Al₀.₇Ca₀.₃O₁.₃₅", "formula": "Al36Ca15O69", "method": "Quenched from the melt with the learned potential PET-MAD, which also gave the vibrations, and relaxed with its cell in r²SCAN (our DFT code). The gap with vibrations is from one snapshot, so its difference from the gap at rest is noisy. A gap is at Γ. It passes over one filled level for every 20 anions, and up to as many empty ones that are spread over fewer than ten atoms. Our DFT code is version 0.2.0, and VASP is version 6.6.1, in our patched build r10. PET-MAD gives forces in two ways, as the gradient of its energy and by a quicker direct prediction, which needn't agree with it. This cell was quenched with the gradient, and the glasses in the method's own check against measurements with the direct forces. The optical permittivity is from r²SCAN in VASP.", "check_against_measurements": {"summary": "This method failed its check, against internal photoemission from one group on 12 channels and photoemission from seven groups on silicon. Between channels, a change in the insulator's conduction edge over the channel's valence edge was 0.68 eV off (root mean square), where 0.5 was allowed and predicting no change gives 0.70. A change of insulator was 0.69 eV off for electrons, against 0.64, and 0.87 for holes, against 0.92. Without silica, both were about twice as far off as predicting no change. Against internal photoemission, the conduction edges of insulators other than silica lay 0.5 eV too low on silicon, on average, and 0.5 eV too high on germanium. Barriers for holes were 0.7 eV too high on average, and Al₂O₃'s and HfO₂'s on silicon 0.9 to 2.3 eV too high. Nine of the alloy channels weren't compared, SiGe among them. The channel's gap, which the barrier for electrons subtracts, is unchecked, as are the density, the permittivity and the bonds.", "properties": {}}, "caveats": ["By our own rule, a cell is partly crystallised if its cations' strongest Bragg peak is over half a perfect crystal's. Glassy ones have 0.15 to 0.4 of it, and some lie between.", "The hybrid's gaps of these glasses can miss those of real films by about 2 eV either way. Silica's is 9.9 eV against a measured 8.9 (Afanas'ev and Stesmans, 2000)."], "quench_ps": 14.4, "partly_crystallised": false, "density_g_cm3": 2.852, "optical_permittivity_zz": 2.721, "gap_ev": {"r2scan": 4.293, "hse06": 5.32, "dielectric_dependent_pbe0": 7.188, "dielectric_dependent_pbe0_with_vibrations": 6.938}, "cations": {"Al": {"anions_around": 4.222, "median_bond_angstrom": 1.778}, "Ca": {"anions_around": 5.933, "median_bond_angstrom": 2.404}}, "largest_force_left_ev_angstrom": 0.025, "structure_from_learned_potential": {"lattice_angstrom": [[11.618, 0.0, 0.0], [0.0, 11.618, 0.0], [0.0, 0.0, 11.618]], "sites_fractional": [["O", 0.2304, 0.8887, 0.915], ["Al", 0.3717, 0.9924, 0.4539], ["O", 0.7533, 0.2128, 0.8067], ["O", 0.7747, 0.9083, 0.6842], ["Al", 0.7155, 0.8194, 0.3318], ["O", 0.2223, 0.6268, 0.8669], ["Al", 0.7438, 0.0947, 0.9126], ["Ca", 0.7552, 0.3969, 0.4038], ["O", 0.6212, 0.0455, 0.8159], ["Al", 0.8551, 0.8255, 0.5899], ["O", 0.6012, 0.2674, 0.3944], ["O", 0.104, 0.038, 0.7306], ["O", 0.392, 0.4198, 0.3073], ["Ca", 0.5165, 0.7672, 0.097], ["O", 0.0263, 0.1799, 0.1666], ["O", 0.4065, 0.0562, 0.8823], ["O", 0.2497, 0.0899, 0.071], ["O", 0.9135, 0.3887, 0.1041], ["Al", 0.5276, 0.233, 0.5198], ["Al", 0.6424, 0.4477, 0.6774], ["O", 0.316, 0.3766, 0.9065], ["O", 0.9464, 0.3761, 0.4596], ["O", 0.9682, 0.8835, 0.5155], ["O", 0.8506, 0.1771, 0.9882], ["O", 0.4045, 0.1414, 0.4366], ["Al", 0.8998, 0.2404, 0.1115], ["Ca", 0.3562, 0.1106, 0.2342], ["Ca", 0.8235, 0.5539, 0.9552], ["Al", 0.005, 0.4952, 0.3875], ["Al", 0.1996, 0.3466, 0.9937], ["O", 0.112, 0.4476, 0.7139], ["Al", 0.2643, 0.6979, 0.7385], ["O", 0.5135, 0.5688, 0.0595], ["Al", 0.5194, 0.3404, 0.2892], ["Al", 0.6804, 0.6727, 0.5672], ["O", 0.7299, 0.4513, 0.8052], ["O", 0.4014, 0.7577, 0.7412], ["Al", 0.2672, 0.7992, 0.2748], ["O", 0.0771, 0.0996, 0.4921], ["Ca", 0.1361, 0.7725, 0.5072], ["O", 0.1067, 0.2427, 0.9498], ["O", 0.9859, 0.8638, 0.0983], ["O", 0.2456, 0.2161, 0.6162], ["Al", 0.629, 0.4991, 0.1199], ["O", 0.6418, 0.7275, 0.7056], ["Al", 0.0295, 0.4785, 0.127], ["O", 0.6288, 0.4362, 0.2538], ["Al", 0.176, 0.0835, 0.6061], ["O", 0.6348, 0.3055, 0.6246], ["Al", 0.1285, 0.9074, 0.803], ["Al", 0.4796, 0.7714, 0.4189], ["O", 0.1615, 0.799, 0.6995], ["O", 0.3234, 0.9386, 0.3188], ["O", 0.3382, 0.7204, 0.3893], ["O", 0.9394, 0.9973, 0.3038], ["Al", 0.105, 0.1257, 0.0479], ["Al", 0.2971, 0.2665, 0.4815], ["O", 0.2334, 0.2419, 0.3376], ["O", 0.1135, 0.8072, 0.3012], ["O", 0.5428, 0.2824, 0.8311], ["O", 0.7393, 0.601, 0.1202], ["O", 0.0086, 0.8288, 0.8634], ["Al", 0.8571, 0.6349, 0.2064], ["Ca", 0.3732, 0.3598, 0.7261], ["O", 0.7449, 0.7831, 0.4834], ["O", 0.511, 0.2374, 0.1745], ["O", 0.4449, 0.9527, 0.0685], ["Ca", 0.3938, 0.5269, 0.4708], ["Ca", 0.3351, 0.5482, 0.0295], ["O", 0.7237, 0.5269, 0.5703], ["Al", 0.5398, 0.9947, 0.9468], ["Al", 0.9265, 0.7183, 0.8002], ["Al", 0.9588, 0.0193, 0.4583], ["O", 0.1173, 0.4758, 0.9968], ["O", 0.5791, 0.7615, 0.3023], ["O", 0.8982, 0.6989, 0.6536], ["O", 0.9753, 0.5808, 0.8363], ["Ca", 0.1313, 0.748, 0.03], ["O", 0.8792, 0.5476, 0.3251], ["O", 0.5082, 0.5159, 0.7014], ["Al", 0.9395, 0.92, 0.9692], ["Al", 0.6156, 0.1813, 0.7332], ["O", 0.2793, 0.9767, 0.5716], ["Al", 0.2475, 0.3803, 0.2758], ["Ca", 0.4294, 0.2348, 0.9821], ["O", 0.2654, 0.3567, 0.1268], ["O", 0.0363, 0.0323, 0.9531], ["O", 0.9792, 0.6197, 0.1156], ["Ca", 0.9846, 0.1665, 0.8248], ["O", 0.6972, 0.9678, 0.3241], ["O", 0.8461, 0.7774, 0.264], ["O", 0.422, 0.3403, 0.5375], ["O", 0.8006, 0.7305, 0.8775], ["O", 0.5907, 0.8533, 0.9187], ["O", 0.2216, 0.4121, 0.4713], ["O", 0.6672, 0.3574, 0.0331], ["O", 0.5446, 0.1126, 0.6163], ["Al", 0.1131, 0.5238, 0.8467], ["Al", 0.7124, 0.8445, 0.8218], ["Al", 0.8009, 0.0727, 0.3093], ["Al", 0.5045, 0.6665, 0.6898], ["O", 0.1008, 0.451, 0.2661], ["O", 0.2733, 0.5963, 0.6226], ["O", 0.5293, 0.6686, 0.5262], ["O", 0.8062, 0.9569, 0.9124], ["O", 0.8317, 0.105, 0.456], ["O", 0.6274, 0.112, 0.0187], ["O", 0.4901, 0.9036, 0.4946], ["Al", 0.3195, 0.9841, 0.9867], ["Al", 0.6531, 0.2219, 0.1207], ["O", 0.0606, 0.579, 0.5029], ["Ca", 0.4295, 0.9559, 0.7079], ["Al", 0.6808, 0.3311, 0.8812], ["Ca", 0.669, 0.9933, 0.5287], ["Al", 0.1656, 0.4988, 0.5806], ["Al", 0.9807, 0.8606, 0.2463], ["Ca", 0.0429, 0.2349, 0.3602], ["Ca", 0.9173, 0.5035, 0.64], ["O", 0.7793, 0.1922, 0.2104], ["O", 0.2952, 0.7331, 0.1397]]}, "structure_after_r2scan": {"lattice_angstrom": [[11.783, 0.077, -0.18], [0.077, 11.59, -0.317], [-0.18, -0.317, 11.424]], "sites_fractional": [["O", 0.2302, 0.8842, 0.917], ["Al", 0.3748, 0.9926, 0.454], ["O", 0.7448, 0.2118, 0.8155], ["O", 0.7794, 0.9096, 0.6854], ["Al", 0.7134, 0.8194, 0.3274], ["O", 0.2208, 0.6278, 0.8681], ["Al", 0.7402, 0.0925, 0.9152], ["Ca", 0.7587, 0.3942, 0.3956], ["O", 0.6159, 0.0423, 0.8143], ["Al", 0.8561, 0.8259, 0.5853], ["O", 0.5992, 0.274, 0.3944], ["O", 0.1107, 0.0404, 0.7319], ["O", 0.389, 0.4252, 0.3047], ["Ca", 0.5167, 0.7663, 0.09], ["O", 0.0277, 0.1786, 0.1689], ["O", 0.4064, 0.0514, 0.8837], ["O", 0.2512, 0.0931, 0.0694], ["O", 0.9141, 0.3858, 0.1044], ["Al", 0.5297, 0.2354, 0.519], ["Al", 0.646, 0.4498, 0.6796], ["O", 0.3075, 0.3739, 0.9029], ["O", 0.9509, 0.3767, 0.4533], ["O", 0.9668, 0.8829, 0.5152], ["O", 0.8528, 0.1666, 0.9929], ["O", 0.4097, 0.1393, 0.4341], ["Al", 0.8999, 0.2387, 0.1177], ["Ca", 0.3703, 0.1015, 0.2305], ["Ca", 0.8275, 0.5616, 0.9546], ["Al", 0.0051, 0.4949, 0.3831], ["Al", 0.1938, 0.3461, 0.9875], ["O", 0.1113, 0.4464, 0.7048], ["Al", 0.2673, 0.6991, 0.7439], ["O", 0.511, 0.5655, 0.0595], ["Al", 0.5167, 0.3483, 0.2902], ["Al", 0.6868, 0.672, 0.5674], ["O", 0.7239, 0.452, 0.8165], ["O", 0.4025, 0.7596, 0.7416], ["Al", 0.2657, 0.7981, 0.2755], ["O", 0.0754, 0.0988, 0.4982], ["Ca", 0.1371, 0.7754, 0.5044], ["O", 0.1006, 0.2393, 0.9493], ["O", 0.9839, 0.8628, 0.0952], ["O", 0.2495, 0.2203, 0.6116], ["Al", 0.6278, 0.5002, 0.1229], ["O", 0.6427, 0.7368, 0.7051], ["Al", 0.0283, 0.4771, 0.1229], ["O", 0.6233, 0.4445, 0.2598], ["Al", 0.1811, 0.0875, 0.61], ["O", 0.6322, 0.3043, 0.6321], ["Al", 0.1266, 0.9103, 0.8048], ["Al", 0.4825, 0.7675, 0.4151], ["O", 0.1654, 0.7982, 0.6977], ["O", 0.3242, 0.9368, 0.3154], ["O", 0.3395, 0.7204, 0.3893], ["O", 0.9357, 0.0007, 0.3066], ["Al", 0.1067, 0.1265, 0.048], ["Al", 0.3027, 0.263, 0.4778], ["O", 0.241, 0.2357, 0.3289], ["O", 0.1132, 0.8102, 0.2996], ["O", 0.5368, 0.2842, 0.837], ["O", 0.737, 0.5998, 0.1215], ["O", 0.007, 0.829, 0.8534], ["Al", 0.8563, 0.6335, 0.2097], ["Ca", 0.378, 0.3769, 0.7278], ["O", 0.7416, 0.7817, 0.4797], ["O", 0.5097, 0.2412, 0.1722], ["O", 0.4457, 0.9554, 0.0719], ["Ca", 0.3938, 0.5297, 0.4743], ["Ca", 0.3317, 0.5438, 0.0499], ["O", 0.7249, 0.5228, 0.5729], ["Al", 0.5402, 0.9938, 0.9508], ["Al", 0.9226, 0.7164, 0.794], ["Al", 0.9562, 0.0206, 0.4652], ["O", 0.1115, 0.4763, 0.9906], ["O", 0.5779, 0.7611, 0.2964], ["O", 0.886, 0.6948, 0.6444], ["O", 0.9753, 0.5809, 0.8283], ["Ca", 0.132, 0.749, 0.0255], ["O", 0.8771, 0.55, 0.3291], ["O", 0.5154, 0.5232, 0.7014], ["Al", 0.939, 0.92, 0.9662], ["Al", 0.6097, 0.1812, 0.737], ["O", 0.2837, 0.9803, 0.5703], ["Al", 0.245, 0.3791, 0.2793], ["Ca", 0.421, 0.2374, 0.9813], ["O", 0.2594, 0.3597, 0.1247], ["O", 0.0397, 0.026, 0.9494], ["O", 0.973, 0.6171, 0.1166], ["Ca", 0.9745, 0.1575, 0.8257], ["O", 0.6962, 0.9686, 0.3222], ["O", 0.8465, 0.7801, 0.2638], ["O", 0.4227, 0.3429, 0.5368], ["O", 0.8034, 0.7316, 0.8759], ["O", 0.595, 0.8532, 0.9222], ["O", 0.2224, 0.4091, 0.4605], ["O", 0.6668, 0.3551, 0.0427], ["O", 0.5433, 0.1137, 0.6126], ["Al", 0.1133, 0.5249, 0.8415], ["Al", 0.7129, 0.8444, 0.8221], ["Al", 0.7975, 0.0745, 0.3159], ["Al", 0.5091, 0.6723, 0.6886], ["O", 0.1001, 0.4539, 0.2634], ["O", 0.2791, 0.5858, 0.6298], ["O", 0.5345, 0.6673, 0.5224], ["O", 0.8045, 0.9554, 0.9128], ["O", 0.8276, 0.1024, 0.469], ["O", 0.6306, 0.1074, 0.0251], ["O", 0.4916, 0.9023, 0.4953], ["Al", 0.3211, 0.9833, 0.9856], ["Al", 0.6519, 0.2243, 0.1272], ["O", 0.0655, 0.5807, 0.5018], ["Ca", 0.4359, 0.9545, 0.7045], ["Al", 0.6741, 0.3349, 0.8879], ["Ca", 0.6698, 0.9908, 0.5342], ["Al", 0.1682, 0.4961, 0.5763], ["Al", 0.9784, 0.8613, 0.2452], ["Ca", 0.0557, 0.2289, 0.3636], ["Ca", 0.9241, 0.5004, 0.6289], ["O", 0.7803, 0.1972, 0.2197], ["O", 0.2919, 0.7287, 0.1378]]}, "run_times": ["r²SCAN and HSE06 on the channel's crystal in our DFT code (8 atoms): 227 s on 16 vCPUs (AMD EPYC).", "melt and quench of the insulator on the channel with PET-MAD, 10 runs (245 atoms): 531 to 1,505 s each on 16 vCPUs (AMD EPYC, Intel Xeon).", "r²SCAN relaxation of the stack in our DFT code, 10 runs (245 atoms): 160 to 1,078 s each on 16 vCPUs (AMD EPYC, Intel Xeon).", "melt, quench and vibrations of the glass with PET-MAD, on its energy's gradient, 6 runs (120 atoms): 6,533 to 6,883 s each on 4 vCPUs (AMD EPYC).", "r²SCAN relaxation of the glass in our DFT code, 6 runs (120 atoms): 130 to 275 s each on 16 vCPUs (AMD EPYC, Intel Xeon).", "levels of the glass in our DFT code, once with HSE06 and twice with dielectric-dependent PBE0, 6 runs (120 atoms): 269 to 427 s each on 16 vCPUs (AMD EPYC, Intel Xeon)."]}